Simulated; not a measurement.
{"formula": "CsRbV2Br8", "space_group": "R-3", "property": "relaxed structure and formation energy", "method": {"name": "r²SCAN+U+rVV10 (U = 1 eV on V)", "program": "dft", "known_error": "On oxides and halides with a U in our tests, it missed measured formation enthalpies by 0.03 eV per atom and volumes by 2% on average. Its competing phases and elements may have used any of our builds. Put on one zero, their energies agreed within 0.13 meV per atom in nine of ten, but about one magnetic run in fifty ended in another state."}, "notes": ["A learned potential took the relaxation's first steps, and DFT finished it. No distortion of lower symmetry was looked for, except any that an order of spins or orbitals brings, so the crystal may be unstable against one.", "The hull is built from a list of measured and predicted phases of these elements, in the same method. Most of those were relaxed by a learned potential and then loosely by DFT, which in a few left the potential's cell as it was.", "The energies of the metals with a U, and of O₂, F₂ and Cl₂, each have a shift that is fitted to measured formation enthalpies.", "A label such as Br1 counts that element's sites, in the structure's order.", "The formation energy is relative to bcc Cs, bcc Rb, V's fitted energy and solid Br₂.", "Our list of phases has no other structure of this formula, so none was compared.", "In our tests on five chlorides and bromides, the gap in r²SCAN with a U was up to 1.5 eV too narrow.", "r²SCAN+U+rVV10 can choose the wrong magnetic order, or give one to a crystal that really has none."], "caution": "Some of these results are doubtful; see the notes after them.", "structure": {"cell": {"a": 7.203, "c": 29.37}, "sites": [["Cs", "3a", 0, 0, 0], ["Rb", "3b", 0, 0, 0.5], ["V", "6c", 0, 0, 0.258], ["Br", "6c", 0, 0, 0.339], ["Br", "18f", -0.0067, 0.3968, 0.4363]], "relaxed_in": "r²SCAN+U+rVV10 (U = 1 eV on V)", "before_relaxation": {"source": "a calculated one from the Alexandria database", "space_group": "R-3", "cell": {"a": 7.428, "c": 31.384}, "sites": [["Cs", "3a", 0, 0, 0], ["Rb", "3b", 0, 0, 0.5], ["V", "6c", 0, 0, 0.2569], ["Br", "6c", 0, 0, 0.3326], ["Br", "18f", 0.0032, 0.3986, 0.4348]]}}, "values": {"formation_energy_eV_per_atom": -1.332, "energy_above_hull_meV_per_atom": 88, "band_gap_eV": 2.05, "gap_is_direct": false, "least_direct_gap_eV": 2.08, "density_g_per_cm3": 3.62, "volume_Å3_per_atom": 36.66, "magnetic_order": "ferromagnetic", "kind_of_order_is_decided_in_this_method": false, "net_moment_μB_per_formula_unit": 4.0, "dimensions_of_bonding": 3, "is_polar": false, "nearest_neighbours_Å": {"V–Br": 2.38, "Rb–Br": 3.44, "Cs–Br": 3.72}, "neighbours": {"Cs": "12 Br (6 at 3.72 and 6 at 4.16 Å) [CsBr₁₂ cuboctahedron]", "Rb": "6 Br at 3.44 Å [RbBr₆ octahedron, angles 87 to 93°]", "V": "4 Br at 2.38 Å [VBr₄ tetrahedron]", "Br1": "1 V at 2.38 Å and 3 Cs at 4.16 Å", "Br2": "1 V at 2.38 Å, 1 Rb at 3.44 Å and 1 Cs at 3.72 Å"}, "lowest_mixture_of_other_formulas": [{"formula": "Cs3V2Br9", "space_group": "P6_3/mmc", "share_of_atoms": 0.389, "formation_energy_eV_per_atom": -1.555, "structure_is_by_analogy": true}, {"formula": "Rb3V2Br9", "space_group": "P6_3/mmc", "share_of_atoms": 0.389, "formation_energy_eV_per_atom": -1.499, "structure_is_from": "the Materials Project"}, {"formula": "VBr3", "space_group": "P-1", "share_of_atoms": 0.222, "formation_energy_eV_per_atom": -1.048, "structure_is_by_analogy": true}], "energy_above_that_mixture_meV_per_atom": 88}, "notes_on_the_results": {"notes": ["The lowest orders that were compared lie within 1 meV per magnetic atom of each other, so in this method the crystal would order only below about 10 K, if at all, unless other pairs of spins couple more strongly.", "The magnetic order is undecided, since the lowest states are too close to rank with confidence.", "The gap depends on the order: in r²SCAN+U+rVV10 and on the same k-points, another state, with opposed spins and no net moment, has a gap that is 0.14 eV wider.", "Occupations of the d shells' natural orbitals, out of 1 for each spin, with U = 1 eV on V: V, majority 0.99 × 2, 0.25 × 3 and minority 0.18 × 3, 0.08 × 2.", "The electrons with a U may settle in several states, and this is the lowest that a search found in this cell.", "The band gap is indirect, from the zone-boundary point k = (0, 0.5, 1) to the zone-boundary point k = (0, 0, 1.5). Both edges of the gap belong to the majority spin. The least direct gap within one spin lies at the zone-boundary point k = (0, 0.5, 1). Here k is in the reciprocal axes of the conventional cell."]}, "run_times": {"relaxation_and_ground_state": ["The learned potential PET-OMat, first guess at the structure, which DFT may not use (12 atoms): 9 s on 4 vCPUs (Intel Xeon).", "r²SCAN+U+rVV10 single point, 8 runs (12 atoms): from 7 s (25 k-points, light settings) to 19 s (25 k-points, spin-polarised) on 4 vCPUs (Intel Xeon), summing to 1.9 min.", "r²SCAN+U+rVV10 single point, 6 runs (24 atoms, 16 k-points, spin-polarised, light settings): 10 to 24 s each on 16 vCPUs, summing to 96 s.", "r²SCAN+U+rVV10 search for the lowest filling of the orbitals, 2 runs (12 atoms, 2×2×2 k-mesh, spin-polarised, light settings): 36 to 87 s each on 4 vCPUs (Intel Xeon).", "r²SCAN+U+rVV10 relaxation, 3 runs (12 atoms, spin-polarised): from 12 s (81 k-points, 2 steps) to 23 s (25 k-points, 8 steps) on 16 vCPUs, summing to 49 s.", "r²SCAN+U+rVV10 single point with band energies, 3 runs (12 atoms, 81 k-points, spin-polarised): from 12 s (bands at 40 k-points) to 31 s (bands at 53 k-points) on 16 vCPUs (Intel Xeon), summing to 56 s.", "Together these used 70 vCPU-minutes."]}}